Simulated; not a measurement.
{"formula": "GdNi4Si", "space_group": "Cmmm", "property": "Bader charges", "method": {"name": "r²SCAN, with Bader's analysis of the density", "program": "our DFT code", "known_error": "In our tests on over 100 crystals, our DFT code's and VASP's mean charges of an element differed by 0.01 e in the median, and by about 0.3 e at most, in perchlorates, where our DFT code's match a calculation with all the electrons."}, "notes": ["A Bader charge is not an oxidation state: in a salt it's usually smaller, and in an alloy it also counts how the atoms share the space.", "Our own script averages the atoms' charges, and gives any maximum of the density on a bond between two like atoms of a non-metal or metalloid to those atoms.", "Electrons between the atoms, as in an electride, count as an atom's unless the density has a maximum there.", "The remaining notes are on the crystal's structure and ground state.", "r²SCAN can choose the wrong magnetic order in a metal."], "caution": "The crystal's structure or ground state is in some doubt; see the notes after the results.", "structure": {"cell": {"a": 5.053, "b": 8.139, "c": 3.919}, "sites": [["Gd", "2a", 0, 0, 0], ["Ni", "4f", 0.25, 0.25, 0.5], ["Ni", "4i", 0, 0.3414, 0], ["Si", "2c", 0.5, 0, 0.5]], "relaxed_in": "r²SCAN", "starting_structure": "a calculated one from the Open Quantum Materials Database"}, "values": {"mean_charges_e": {"Gd": 1.56, "Ni": -0.41, "Si": 0.06}, "mean_basin_volumes_Å3": {"Gd": 15.7, "Ni": 12.9, "Si": 13.3}}, "ground_state": {"method": "r²SCAN", "program": "our DFT code", "energy_above_hull_meV_per_atom": 0, "magnetic_order": "ferromagnetic", "kind_of_order_is_decided_in_this_method": false}, "notes_on_the_results": {"notes": ["The remaining notes are on the crystal's structure and ground state.", "The magnetic order is undecided, since the lowest states are too close to rank with confidence."]}, "run_times": {"this_property": ["Our DFT code, r²SCAN single point with Bader charges (6 atoms, 1,152 k-points, spin-polarised): 91 s on 4 vCPUs (AMD EPYC)."]}}